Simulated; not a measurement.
{"formula": "Dy3Tl5", "space_group": "Cmcm", "property": "electric field gradients and quadrupole couplings", "method": {"name": "r²SCAN", "program": "our DFT code", "known_error": "In our tests on 74 crystals, 83 quadrupole couplings of various elements lay typically 10% from the measured ones, and within 25% four times in five, though small ones can be far off."}, "notes": ["The gradients are for atoms at rest. Vzz is the tensor's principal value of largest size. A site's number counts its element's sites in the structure's order.", "Spin–orbit coupling is left out, which can move the gradients at and beside Tl. In our tests it moved some heavy elements' by next to nothing, and Bi's in Bi₂Se₃ by over half.", "We haven't compared a gradient at Tl1, Tl2 and Tl3 with measurement, so the known error doesn't cover it.", "In our tests on five metals of lanthanides with 4f in the core, each relaxed in both codes, our DFT code's and VASP's gradients at atoms other than the lanthanide and Pt differed by up to a quarter, and small ones and their asymmetries by more.", "The remaining notes are on the crystal's structure and ground state.", "Dy is calculated as trivalent, with its 4f electrons held in the core, so their moment and levels are left out. Its PAW file is pslibrary's, regenerated with an added f projector that was set by agreement with VASP.", "The ground state's values with spin–orbit coupling are our DFT code's without it, plus the changes that VASP finds in r²SCAN, since our DFT code can't add it with our PAW files that hold 4f electrons in the core."], "caution": "Some of these results are doubtful; see the notes after them.", "values": {"sites": {"Dy1": {"Vzz_1e21_V_per_m2": null}, "Dy2": {"Vzz_1e21_V_per_m2": null}, "Tl1": {"Vzz_1e21_V_per_m2": -23.4, "asymmetry": 0.11, "Vzz_axis": "along c"}, "Tl2": {"Vzz_1e21_V_per_m2": 15.2, "asymmetry": 0.05, "Vzz_axis": "at 22° to its shortest bond (to Dy)"}, "Tl3": {"Vzz_1e21_V_per_m2": 24.1, "asymmetry": 0.01, "Vzz_axis": "towards a neighbouring Tl"}}}, "structure": {"cell": {"a": 9.99, "b": 8.086, "c": 10.445}, "sites": [["Dy", "4c", 0, 0.1166, 0.25], ["Dy", "8e", 0.2951, 0, 0], ["Tl", "4c", 0, 0.5042, 0.25], ["Tl", "8f", 0, 0.1963, 0.5381], ["Tl", "8g", 0.2206, 0.7926, 0.25]], "relaxed_in": "r²SCAN", "starting_structure": "a calculated one from the Materials Project"}, "ground_state": {"method": "r²SCAN", "program": "our DFT code", "energy_above_hull_meV_per_atom": 0, "magnetic_order_without_4f_moments": "none"}, "notes_on_the_results": {"notes": ["In 10²¹ V/m², Vzz comes out as −1.95 (asymmetry 0.88) at Dy1 and −3.74 (asymmetry 0.94) at Dy2. That isn't given as a value, since the 4f electrons are frozen as a round shell, which leaves out their own gradient.", "By Löwdin's projections, Tl1's p orbital along the axis of Vzz holds 0.75 electrons, and the two across it 0.61 each on average; Tl2's p orbital along the axis of Vzz holds 0.64 electrons, and the two across it 0.76 each on average; Tl3's p orbital along the axis of Vzz holds 0.60 electrons, and the two across it 0.78 each on average. These counts move charge from anions to cations, so they compare only between sites with like neighbours, and to about 0.03 electron. In our tests an imbalance of under 0.2 electron followed the gradient poorly.", "Where the asymmetry is near 1, Vzz's sign and axis say little."]}, "run_times": {"this_property": ["Our DFT code, r²SCAN single point with electric field gradients, 2 runs (16 atoms): 16 s (216 k-points) and 22 s (500 k-points) on 16 vCPUs (AMD EPYC).", "Our DFT code, r²SCAN single point (16 atoms, 216 k-points): 17 s on 16 vCPUs (AMD EPYC).", "Together these used 15 vCPU-minutes."]}}